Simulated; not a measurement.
{"formula": "Nb3V3Pt2", "space_group": "Pmm2", "property": "plasma frequency and Fermi velocity", "method": {"name": "r²SCAN", "program": "The DFT code and BoltzTraP2 26.3.1", "known_error": "In our tests on 28 metals, its plasma frequencies missed the measured ones by 13% in the median and were mostly too high, most of all in the magnets Fe and FeSn, at 1.7 and 2.6 times the measured."}, "notes": ["BoltzTraP2 interpolated the bands from 3098 irreducible k-points. The sums over the Fermi surface are at 300 K, without spin–orbit coupling, averaged over magnetic domains. The plasma frequency is Drude's, unscreened. All electrons are taken to have one mean free path λ, which isn't calculated. Correlations that make electrons heavier are left out.", "These are the figures of the magnetic order that is given, and can change much with that order.", "The remaining notes are on the crystal's structure and ground state.", "r²SCAN can give a metal moments that are too large, or that the real one lacks, and can choose the wrong order."], "caution": "The crystal's structure or ground state is in some doubt; see the notes after the results.", "values": {"plasma_frequency_eV": 2.66, "rms_fermi_velocity_1e5_m_per_s": 2.37, "resistivity_times_mean_free_path_1e-16_ohm_m2": 18.5, "lowest_plasma_frequency_eV": 2.33, "highest_plasma_frequency_eV": 2.96, "resistivity_times_mean_free_path_along_best_axis_1e-16_ohm_m2": 16.1, "resistivity_times_mean_free_path_along_worst_axis_1e-16_ohm_m2": 22.4, "spin_polarisation_of_current_percent": -7}, "structure": {"cell": {"a": 5.004, "b": 5.053, "c": 4.996}, "sites": [["Nb", "1a", 0, 0, 0], ["Nb", "2h", 0.5, 0.2501, 0.2643], ["V", "1a", 0, 0, 0.5007], ["V", "2f", 0.2487, 0.5, 0.7513], ["Pt", "1b", 0, 0.5, 0.2569], ["Pt", "1c", 0.5, 0, 0.7576]], "relaxed_in": "r²SCAN", "starting_structure": "a calculated one from the Open Quantum Materials Database"}, "ground_state": {"method": "r²SCAN", "program": "dft", "energy_above_hull_meV_per_atom": 32, "magnetic_order": "ferrimagnetic", "kind_of_order_is_decided_in_this_method": false}, "notes_on_the_results": {"notes": ["The plasma frequency is 2.96 eV along b, 2.67 along c and 2.33 along a, with a root mean square of 2.66.", "The resistivity times λ is 16.1 × 10⁻¹⁶ Ω m² along b, 18.1 along c and 22.4 along a, with a harmonic mean of 18.5.", "The mean plasma frequency is 1.81 eV for the majority spin and 1.95 eV for the minority spin, which add in squares. In these sums the two spins have 0.45 and 0.31 states per eV and atom, with root-mean-square velocities of 2.09 and 2.73 × 10⁵ m/s. With one relaxation time, the current's spin polarisation is 7%, in favour of the minority spin.", "The remaining notes are on the crystal's structure and ground state.", "The magnetic order is undecided, since most of the net moment is that of V spins, alone or in chains or layers, on which the other spins' couplings largely cancel, and no order was obtained that differs only in that these alternate."]}, "run_times": {"this_property": ["r²SCAN single point with band energies, 12 runs (8 atoms, 686 k-points, spin-polarised): from 34 s (bands at 320 k-points) to 2.6 min (bands at 620 k-points) on 16 vCPUs, summing to 17 min.", "BoltzTraP2, band interpolation and Boltzmann transport, 4 runs (8 atoms, 13 bands): from 5 s (172 irreducible k-points) to 64 s (3,098 irreducible k-points) on 4 vCPUs (AMD EPYC), summing to 88 s.", "Together these used 4.7 vCPU-hours."]}}